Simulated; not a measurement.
{"formula": "TiNbC2", "space_group": "P4/mmm", "property": "surface energy and work function", "of": {"face": "(1 0 0)", "termination": "half a plane of NbC, with TiC at 1.56 Å beneath it as cut"}, "method": {"name": "r²SCAN on a slab", "program": "dft", "known_error": "In our r²SCAN tests, work functions were 0.2 eV too low on average and up to 0.7 (37 faces of 16 crystals), and five elements' mean surface energies within 21% of measurement; compounds' are untested."}, "notes": ["The surface stress is rough: in our test on one face of a metal, it went from 0.8 to 1.9 N/m with the mesh and the thickness.", "The cut leaves half of one plane on each side, and a face that ends in a whole plane can have very different values.", "The slab is bare and stoichiometric. A learned potential (PET-OMat) chose its cut and starting positions, from which r²SCAN relaxed it. A reconstruction may have been missed, and no other thickness was tried."], "caution": "The crystal's structure or ground state is in some doubt; see the notes after the results.", "structure": {"cell": {"a": 3.123, "c": 4.401}, "sites": [["Ti", "1a", 0, 0, 0], ["Nb", "1d", 0.5, 0.5, 0.5], ["C", "1b", 0, 0, 0.5], ["C", "1c", 0.5, 0.5, 0]], "relaxed_in": "r²SCAN", "starting_structure": "a calculated one from the Open Quantum Materials Database", "slab": {"atoms": 40, "thickness_A": 15.6, "surface_cell": {"a": 4.4, "b": 6.25, "gamma": 90.0}}}, "values": {"surface_energy_J_per_m2": 2.44, "work_function_eV": 3.5, "tensile_surface_stress_averaged_over_directions_N_per_m": 0.8, "outer_atoms_move_out_from_slab_middle_A": {"Nb": -0.24, "C": -0.13}}, "ground_state": {"method": "r²SCAN", "program": "dft", "energy_above_hull_meV_per_atom": 7, "magnetic_order": "none"}, "notes_on_the_results": {"notes": ["The cut breaks 29.1 Ti–Nb (3.12 Å), 14.6 Nb–C (2.21 Å), 14.6 Nb–Nb (3.12 Å), 14.6 Ti–C (2.21 Å) and 7.3 Ti–Ti (3.12 Å) bonds per nm², for the two new faces together.", "The remaining notes are on the crystal's structure and ground state.", "The crystal lies 7 meV per atom above another structure of this formula, one from our own calculations in space group I4_1/amd."]}, "run_times": {"this_property": ["The learned potential PET-OMat, first guess at the structure, which DFT may not use (4 atoms): 7 s on 4 vCPUs (Intel Xeon).", "The learned potential PET-OMat, screening and relaxations of candidate slabs, 3 runs (at most 112 atoms): from 21 s (1 face) to 1.7 min (12 faces) on 16 vCPUs, summing to 2.4 min.", "r²SCAN relaxation in a fixed cell, 3 runs (cell with vacuum): from 15 s (16 atoms, 144 k-points, 5 steps) to 37 s (40 atoms, 54 k-points, 6 steps) on 16 vCPUs (AMD EPYC), summing to 70 s.", "r²SCAN single point, 3 runs: from 10 s (8 atoms, 2,457 k-points) to 29 s (40 atoms, 117 k-points, cell with vacuum) on 16 vCPUs (AMD EPYC), summing to 62 s.", "r²SCAN single point, 3 runs: from 14 s (4 atoms, 4,860 k-points) to 36 s (16 atoms, 324 k-points, cell with vacuum) on 4 vCPUs, summing to 84 s.", "Together these used 80 vCPU-minutes.", "These runs were for 3 cuts of its faces together."]}}